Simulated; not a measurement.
{"formula": "Ca5Au12Al2", "space_group": "C2/m", "property": "Mössbauer parameters", "of": {"nucleus": "197Au"}, "method": {"name": "r²SCAN", "program": "dft", "known_error": "Those of linear gold(I) were 11 to 38% too small, and those of square-planar gold(III) up to 1.9 mm/s off, most of all where the measured one is near zero."}, "notes": ["Spin–orbit coupling is left out, which can move the gradients at and beside Au. In our tests it moved some heavy elements' by next to nothing, and Bi's in Bi₂Se₃ by over half.", "Where the asymmetry is near 1, the signs and Vzz's axis say little.", "The line was fitted to shifts from −1.47 to +2.45 mm/s, so one outside that range may be further off."], "values": {"sites": {"Au1": {"isomer_shift_mm_per_s": null, "quadrupole_splitting_mm_per_s": 1.58, "Vzz_1e21_V_per_m2": 14.7, "asymmetry": 0.3, "Vzz_axis": "at 55° to its shortest bond (to Al)"}, "Au2": {"isomer_shift_mm_per_s": null, "quadrupole_splitting_mm_per_s": 1.62, "Vzz_1e21_V_per_m2": 14.0, "asymmetry": 0.76, "Vzz_axis": "at 54° to its shortest bond (to Al)"}, "Au3": {"isomer_shift_mm_per_s": null, "quadrupole_splitting_mm_per_s": 3.14, "Vzz_1e21_V_per_m2": 29.3, "asymmetry": 0.24, "Vzz_axis": "at 83° to its shortest bond (to Al)"}, "Au4": {"isomer_shift_mm_per_s": null, "quadrupole_splitting_mm_per_s": 3.68, "Vzz_1e21_V_per_m2": 31.0, "asymmetry": 0.87, "Vzz_axis": "at 79° to its shortest bond (to Au)"}}}, "structure": {"cell": {"a": 15.681, "b": 7.485, "c": 6.771, "beta": 94.06}, "sites": [["Ca", "2a", 0, 0, 0], ["Ca", "4i", 0.2421, 0, 0.9261], ["Ca", "4i", 0.3034, 0, 0.4465], ["Au", "4i", 0.0932, 0, 0.5951], ["Au", "4i", 0.4435, 0, 0.7677], ["Au", "8j", 0.1015, 0.3052, 0.8513], ["Au", "8j", 0.1481, 0.1857, 0.2506], ["Al", "4h", 0, 0.2841, 0.5]], "relaxed_in": "r²SCAN", "starting_structure": "a calculated one from the Alexandria database"}, "ground_state": {"method": "r²SCAN", "program": "dft", "energy_above_hull_meV_per_atom": 78, "magnetic_order": "none"}, "notes_on_the_results": {"notes": ["The parameters are for atoms at rest. Velocities are for the γ ray of 77.3 keV. The splitting has the sign of eQVzz, for the ground level's tabulated quadrupole moment Q of +547 mb (Stone, IAEA, INDC(NDS)-0833, 2021). A site's number counts its element's sites in the structure's order.", "At Au1 the isomer shift comes out as +3.31 mm/s.", "At Au2 the isomer shift comes out as +3.15 mm/s.", "At Au3 the isomer shift comes out as +4.15 mm/s.", "At Au4 the isomer shift comes out as +4.54 mm/s.", "By Löwdin's projections in the DFT code, Au1's d orbitals hold 9.67 electrons, and dxy + dx²−y² − (dxz + dyz)/2 − dz² is −0.01, with z along the axis of Vzz; Au3's d orbitals hold 9.70 electrons, and dxy + dx²−y² − (dxz + dyz)/2 − dz² is −0.01, with z along the axis of Vzz; Au4's d orbitals hold 9.70 electrons, and dxy + dx²−y² − (dxz + dyz)/2 − dz² is −0.02, with z along the axis of Vzz. These counts move charge from anions to cations, so they compare only between sites with like neighbours, and to about 0.03 electron. A positive imbalance makes Vzz more positive, but uneven p orbitals, which aren't counted, often outweigh it.", "The isomer shift is against a source in Pt, from the density at the nucleus by a straight line that is fitted to the measured shifts of 12 sites. It misses those by nearly a fifth of their range, so the shift isn't given as a value."]}, "run_times": {"this_property": ["r²SCAN single point with electric field gradients (19 atoms, 480 k-points): 64 s on 16 vCPUs (Intel Xeon).", "r²SCAN single point with electric field gradients on a coarser k-mesh as a check (19 atoms, 240 k-points): 4.8 min on 4 vCPUs (Intel Xeon).", "r²SCAN single point (19 atoms, 240 k-points): 60 s on 16 vCPUs (Intel Xeon).", "Together these used 52 vCPU-minutes."]}}